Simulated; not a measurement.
{"property": "capture of carriers at a defect's level", "host": "rutile GeO₂", "formula": "GeO2", "space_group": "P4_2/mnm", "defect": "Au on a site of Ge", "symbol": "Au_Ge", "level": "(+1/0)", "series": ["Capture at the levels of Au_Ge in rutile GeO₂", "Capture at the (+1/0) level of Au_Ge in rutile GeO₂, alone and with a neighbouring defect", "Capture at the (+1/0) level of defects on a site of Ge in rutile GeO₂", "Capture at the (+1/0) level of Au on a cation's site, in several hosts"], "method": "Every value is calculated by DFT, and not measured, in our plane-wave PAW DFT code. Each is under its method's name: the screened hybrid HSE06; DD-r²SCAN, which is r²SCAN with a share of 1/ε∞ = 0.249 of unscreened exact exchange; the middle-range hybrid HISS; or plain r²SCAN, whose gap is too narrow. The cell has 144 sites, on r²SCAN's lattice, with one mean-value k-point and smooth cutoffs centred on 510 eV (HSE06 and HISS) and 540 eV (DD-r²SCAN and r²SCAN). Each charge's start came from a search of many sites, shapes and spins in r²SCAN and HSE06. HSE06 relaxed those starts. To find two states that a downhill path joins, one charge's structure is then given the other charge and relaxed. Each method relaxed both states at those spins, and followed each along the line through the minima, with closed shells kept unpolarised. Lower electronic states were searched for at both minima's structures, and not at the other points. The points take a looser SCF tolerance than the default, which moved a test's energy by under 0.2 meV. Where the carrier leaves its orbital on the defect, the difference of the two curves is extended as a straight line. Levels have Kumagai and Oba's correction (Phys. Rev. B 89, 195205), and count from that method's own band edges. The ions beyond the cell are added, as a second vibration that a point charge displaces, to the relaxation energies, Huang–Rhys factors, light, barriers and cross-sections. Cross-sections follow Alkauskas, Yan and Van de Walle (Phys. Rev. B 90, 075202), on each method's anharmonic curves. All take HSE06's electron–phonon coupling with the bands within 26 meV of the edge, uncorrected for the cell's charge, and a point charge's Sommerfeld factor at HSE06's harmonic mean mass. That analysis is by our own code. There is no spin–orbit coupling, dispersion term, vibrational entropy or narrowing of the gap by vibrations.", "lab_check": {"result": "This kind missed most of the marks that were set before it was compared with measurements. Only its levels passed. The figures are HSE06's, mostly for Si, Ge and GaN, and no gate oxide or silicon nitride was checked.", "levels": "Passed in HSE06 and DD-r²SCAN, and missed in the other two. 55 of 57 were found, and missed by 0.13 eV on average (10% of the gap), and by up to 0.67. DD-r²SCAN's missed by 0.13, HISS's by 0.18 and r²SCAN's by 0.28. Differences within a host missed by 0.14 eV, which is 90% of their mean size, though those over 0.2 eV had the right sign in 93% of pairs. The only three in oxides (Ga₂O₃ and ZnO) were all about 0.4 eV too shallow (34 to 71% of their depth). HSE06's gaps of GaN and AlN are 8% too narrow, and the other hybrids' 5 to 16% too wide. Oxides' gaps may be further off.", "relaxation_energies": "Missed. 20 were too large by 0.17 eV on average (53% of the measured mean), as an offset and not a factor, and the other hybrids' were larger still. In GaN about 0.07 eV of that comes from how the measured ones are defined. Changes within a host were good to 28%, and those over 0.1 eV had the right sign in 96% of pairs. Ten phonon energies were 37% too low, largely as they leave out the ions beyond the cell.", "light": "Missed. All 16 energies were too low, by 0.45 eV on average (17%; DD-r²SCAN's missed by 12% and HISS's by 11%) and by up to 1.3 in ZnO, though changes over 0.2 eV within a host all had the right sign. Ten widths in GaN were within 11% on average, but their order was unreliable.", "cross_sections": "Missed badly. 30 of 44 got a value. The 16 that release under three times their relaxation energy were off by a median factor of 10, and by up to 10⁵. The other 14 were off by a median factor of about 6,000, and by up to 10¹⁰ or more, nearly all too low, as were all 7 at attractive centres.", "barriers": "Missed. The cross-sections' own had a value for only 11, which missed by 0.02 eV on average, or as much as their size. Of the 16 classical barriers on the curves, 8 were under 0.1 eV, and the rest were 0.12 to 2.3 eV. So a high barrier or a small cross-section here doesn't show that the real capture is slow."}, "known_error": "A random sample, of 69 levels of 25 defects, was repeated in HSE06 in a cell about twice as large, at one k-point. In gaps over 2 eV the levels moved by 0.3% of the gap on average, the relaxation energies by 1.5% of their mean and the barriers by 5% of theirs. In narrower gaps those were 1.3%, 7% and 27%, the last mostly in a few cases. Cross-sections typically moved under twofold, but at worst by over 10⁵ (in Ge). By the later, fuller set of those repeats, about one in nine distances between the minima, and one in seven Huang–Rhys factors, moved by 10% or more. Searching 26 crossings in all coordinates changed their barriers by about 20% of their mean, and lowered 5 by over 0.1 eV. In a small cell, VASP's HSE06 repeated 172 sums of the two relaxation energies to 0.3% of their mean in the wider gaps, and to 0.5% in the narrower. In one more it ended in another electronic state, and was 55% higher. A barrier that rests on an extended curve is rough. Searching 47 defects again, with three times the random moves, found a state that was over 0.1 eV lower at 5 of their 154 stable charges (3%), all in oxides.", "definitions": "Q is the mass-weighted distance along the straight line from the higher charge's minimum (x = 0) to the lower's (x = 1). A charge's relaxation energy is its energy at the other's structure above its own minimum. Its phonon energy is from the cell's curvature along Q about that minimum, and its Huang–Rhys factor counts the phonons in its relaxation. A barrier on the curves is the least classical energy at which the two states meet, with the carrier at its band's edge. Tunnelling or a crossing off the line can make a real activation energy far lower, and a repulsive centre's field adds to it. Marcus's is (released − λ)²/4λ, for the mean relaxation energy λ, where the two are within twofold. A capture is inverted if it releases more than the final charge's relaxation energy. Light's energies are vertical ones, between the level and that band's edge. They're given where they lie in the gap and both charges keep the carrier on the defect, and don't show that it glows. A width is at half height, for a Gaussian. It takes one vibration along the line for all those in the cell, and so is narrower than they would give wherever soft and stiff ones both take part. A cross-section is for direct capture by many phonons alone, into one final structure, and is the coefficient over √(3kT/m), with the density-of-states mass. It leaves out capture through excited or hydrogen-like states, other vibrations, Auger capture and light, so a real one can be far larger. The carrier is taken to be in its band, though many oxides trap holes by themselves. A host's atom between the sites, with an empty site beside it, has sometimes just swung aside by about 1 Å, with its bonds whole. A small v is a vacancy.", "notes_with_values_in_HSE06_unless_they_name_another_method": ["Some of these results are doubtful; see the notes after them."], "band_gap_eV": {"HSE06": 3.77, "DD-r²SCAN": 5.0, "HISS": 5.04, "r²SCAN": 2.5}, "level_above_valence_band_eV": {"HSE06": 2.0, "DD-r²SCAN": 2.45, "HISS": 2.49, "r²SCAN": 1.26}, "distance_between_the_minima_u½Å": {"HSE06": 1.39, "DD-r²SCAN": 1.41, "HISS": 1.42, "r²SCAN": 1.34}, "longest_move_of_an_atom_Å": {"HSE06": 0.15, "DD-r²SCAN": 0.15, "HISS": 0.16, "r²SCAN": 0.14}, "part_of_each_relaxation_energy_from_ions_beyond_the_cell_eV": 0.32, "states": [{"charge": 1, "net_spin_μB": 0, "structure_in_HSE06": "One Au lies on a 6-fold site of Ge, with 6 O at 1.95 Å.", "relaxation_energy_eV": {"HSE06": 1.14, "DD-r²SCAN": 1.19, "HISS": 1.27, "r²SCAN": 0.99}, "phonon_energy_meV": {"HSE06": 64, "DD-r²SCAN": 65, "HISS": 67, "r²SCAN": 60}, "Huang_Rhys_factor": {"HSE06": 16.0, "DD-r²SCAN": 17.0, "HISS": 18.0, "r²SCAN": 15.0}}, {"charge": 0, "net_spin_μB": 1, "structure_in_HSE06": "One Au lies on a 6-fold site of Ge, with 6 O at 1.96 to 2.10 Å.", "relaxation_energy_eV": {"HSE06": 1.11, "DD-r²SCAN": 1.18, "HISS": 1.25, "r²SCAN": 0.99}, "phonon_energy_meV": {"HSE06": 59, "DD-r²SCAN": 60, "HISS": 62, "r²SCAN": 57}, "Huang_Rhys_factor": {"HSE06": 17.0, "DD-r²SCAN": 18.0, "HISS": 19.0, "r²SCAN": 15.0}}], "electron_capture": {"reaction": "Au_Ge(+1) + e⁻ → Au_Ge(0)", "centre": "attractive", "energy_released_eV": {"HSE06": 1.77, "DD-r²SCAN": 2.55, "HISS": 2.55, "r²SCAN": 1.25}, "barrier_rests_on_an_extended_curve_in": "HSE06, DD-r²SCAN, HISS and r²SCAN", "barrier_on_the_curves_eV": {"HSE06": 0.09, "r²SCAN": 0.01}, "Marcus's_barrier_eV": {"HSE06": 0.09, "DD-r²SCAN": 0.39, "HISS": 0.33, "r²SCAN": 0.02}, "emitted_light_eV": {"HSE06": 0.66, "DD-r²SCAN": 1.37, "HISS": 1.3, "r²SCAN": 0.26}, "absorbed_light_that_frees_the_carrier_eV": {"HSE06": 2.91, "DD-r²SCAN": 3.74, "HISS": 3.82, "r²SCAN": 2.24}, "doubts_on_the_cross_section": "An attractive centre often captures much faster through its hydrogen-like states.", "direct_multiphonon_cross_section_at_300_K_cm²": {"HSE06": 7.7e-16, "DD-r²SCAN": 4e-18, "HISS": 1.1e-17, "r²SCAN": 3.1e-15}, "its_range_among_the_hybrids_in_decades": 2.3, "in_HSE06": {"coupling_eV_per_u½Å": 0.02, "coupling_taken_at": "Au_Ge(0)", "Sommerfeld_factor_at_300_K": 6.5, "coefficient_at_300_K_cm³_per_s": 1.7e-08, "cross_section_cm²": {"150 K": 1.3e-15, "450 K": 6.5e-16}, "its_activation_energy_near_300_K_eV": -0.01}}, "hole_capture": {"reaction": "Au_Ge(0) + h⁺ → Au_Ge(+1)", "centre": "neutral", "energy_released_eV": {"HSE06": 2.0, "DD-r²SCAN": 2.45, "HISS": 2.49, "r²SCAN": 1.26}, "barrier_on_the_curves_eV": {"r²SCAN": 0.02}, "Marcus's_barrier_eV": {"HSE06": 0.17, "DD-r²SCAN": 0.34, "HISS": 0.3, "r²SCAN": 0.02}, "emitted_light_eV": {"HSE06": 0.86, "DD-r²SCAN": 1.26, "HISS": 1.22, "r²SCAN": 0.26}, "its_width_at_0_K_eV": {"HSE06": 0.63, "DD-r²SCAN": 0.65, "HISS": 0.67}, "absorbed_light_that_frees_the_carrier_eV": {"HSE06": 3.12, "DD-r²SCAN": 3.63, "HISS": 3.74, "r²SCAN": 2.24}, "doubts_on_the_cross_section": "The coupling along the line is very weak, as it is where symmetry forbids it, so other vibrations, or a band just past the edge, may carry the capture.", "direct_multiphonon_cross_section_at_300_K_cm²": {"HSE06": 7.4e-24, "DD-r²SCAN": "under 1e-24", "HISS": "under 1e-24"}, "in_HSE06": {"coupling_eV_per_u½Å": 0.0, "coupling_taken_at": "Au_Ge(0)", "Sommerfeld_factor_at_300_K": 1.0, "coefficient_at_300_K_cm³_per_s": 7.6e-17, "cross_section_cm²": {"150 K": 6.7e-24, "450 K": 1.1e-23}, "its_activation_energy_near_300_K_eV": 0.02}}, "agreement_between_methods": {"the_level_lies": {"in the gap's upper half": "HSE06 and r²SCAN", "in the gap's lower half": "DD-r²SCAN and HISS"}, "the_lower_barrier_on_the_curves_is": {"the electron's": "HSE06", "neither, within 0.05 eV or both too high": "DD-r²SCAN, HISS and r²SCAN"}, "the_electron's_capture_is": {"inverted": "HSE06, DD-r²SCAN, HISS and r²SCAN"}, "the_hole's_capture_is": {"inverted": "HSE06, DD-r²SCAN, HISS and r²SCAN"}, "range_of_λ_among_the_hybrids_as_percent_of_its_mean": 11}, "atoms_in_HSE06": {"orbital_that_takes_the_carrier": "By Löwdin's projections at x = 0.5 and one k-point, which can make like atoms differ, it has 35% on Au1 (mostly d), 18% on O4 (mostly p), 18% on O3 (mostly p), 7% on O1 (mostly p) and 7% on O2 (mostly p), and 2% on the half of the atoms that is furthest from the defect.", "bonds_and_near_distances_that_change_most_Å_from_+1_to_0": ["O4–Au1 1.952 → 2.102", "O3–Au1 1.952 → 2.102", "Ge4–O4 1.944 → 1.843", "Ge3–O3 1.943 → 1.843", "O4–Ge2 1.878 → 1.820", "O3–Ge1 1.878 → 1.820"], "columns": "atom | place at x = 0, in Å from the defect's middle | move to x = 1, in Å | moments at x = 0 and 1, in μB | Bader charges likewise", "nearest_atoms": ["Au1 | 0.00 0.00 0.00 | 0.00 0.00 0.00 | 0.00 0.43 | 1.90 1.67", "O1 | 1.38 1.38 0.00 | 0.02 0.02 0.00 | 0.00 0.04 | -1.12 -1.16", "O2 | -1.38 -1.38 0.00 | -0.02 -0.02 0.00 | 0.00 0.04 | -1.12 -1.16", "O3 | -0.86 0.86 -1.52 | -0.06 0.06 -0.12 | 0.00 0.19 | -1.10 -1.20", "O4 | 0.86 -0.86 1.52 | 0.06 -0.06 0.12 | 0.00 0.19 | -1.10 -1.20", "O5 | -0.86 0.86 1.52 | 0.01 -0.01 0.02 | 0.00 0.01 | -1.10 -1.14", "O6 | 0.86 -0.86 -1.52 | -0.01 0.01 -0.02 | 0.00 0.01 | -1.10 -1.14", "Ge1 | 0.00 0.00 -2.95 | -0.03 0.03 0.01 | 0.00 0.01 | 2.64 2.65", "Ge2 | 0.00 0.00 2.95 | 0.03 -0.03 -0.01 | 0.00 0.01 | 2.64 2.65", "Ge3 | -2.24 2.24 -1.44 | 0.01 -0.01 -0.03 | 0.00 0.01 | 2.64 2.64", "Ge4 | 2.24 -2.24 1.44 | -0.01 0.01 0.03 | 0.00 0.01 | 2.64 2.64", "O7 | 1.35 -3.06 2.87 | 0.04 -0.05 0.03 | 0.00 0.01 | -1.31 -1.32"]}, "curves_in_HSE06": {"columns": "x | Q in u½Å | the cell's energy in eV above its own minimum, of Au_Ge(+1) | of Au_Ge(0). Brackets mark a point that the curve leaves out, as one charge's electrons are changing their state there or before it, and a dash one that wasn't obtained.", "points": ["-1.49 | -2.06 | 2.632 | (4.409)", "-1.13 | -1.57 | 1.426 | (2.980)", "-0.77 | -1.07 | 0.623 | (1.945)", "-0.40 | -0.55 | 0.157 | (1.236)", "0.00 | 0.00 | 0.000 | (0.790)", "0.25 | 0.35 | 0.056 | 0.471", "0.50 | 0.69 | 0.218 | 0.207", "0.75 | 1.04 | 0.473 | 0.051", "1.00 | 1.39 | 0.815 | 0.000", "1.41 | 1.96 | 1.542 | 0.133", "1.88 | 2.61 | 2.574 | 0.589", "2.37 | 3.29 | (3.825) | 1.389", "2.89 | 4.02 | (5.175) | 2.587"]}, "host_crystal": {"primitive_cell_Å": ["0.0000 0.0000 2.8701", "4.4116 0.0000 0.0000", "0.0000 4.4116 0.0000"], "supercell_matrix": [[3, 0, 2], [-3, 2, 0], [-3, 0, 2]], "nearest_image_Å": 12.3, "means_over_directions_in_r²SCAN": {"optical_permittivity": 4.02, "static_permittivity": 13.1, "mean_longitudinal_optical_phonon_meV": 91}, "masses_of_one_band_and_valley_in_HSE06": {"electron": {"density_of_states": 0.27, "harmonic_mean": 0.27}, "hole": {"density_of_states": 1.3, "harmonic_mean": 1.3}}}, "notes_on_the_results": {"notes_with_values_in_HSE06_unless_they_name_another_method": ["This Au_Ge(0) lies 0.03 eV above the lowest that was found at that charge. The level between the two charges' lowest states is at 1.97 eV from the valence band's edge.", "In HSE06, DD-r²SCAN, HISS and r²SCAN the carrier changes its orbital on the defect between the minima. The curves keep to one orbital, so barriers beyond that change are less sure."]}, "run_times": ["HSE06 relaxation and search for lower electronic states in our DFT code, 3 runs (144 atoms): 18 to 20 s each on one H100.", "HSE06 in our DFT code: both charges' relaxations, the points of both curves, and the searches for lower electronic states (144 atoms): 187 s on one H100.", "HSE06 relaxation of the perfect supercell, and band edges in the primitive cell, in our DFT code (144 atoms): 15 s on one H100.", "HSE06 electron–phonon couplings with the band edges in our DFT code (144 atoms): 125 s on one H100.", "DD-r²SCAN in our DFT code: both charges' relaxations, the points of both curves, and the searches for lower electronic states (144 atoms): 244 s on one H100.", "DD-r²SCAN relaxation of the perfect supercell, and band edges in the primitive cell, in our DFT code (144 atoms): 16 s on one H100.", "HISS in our DFT code: both charges' relaxations, the points of both curves, and the searches for lower electronic states (144 atoms): 205 s on one H100.", "HISS relaxation of the perfect supercell, and band edges in the primitive cell, in our DFT code (144 atoms): 26 s on one H100.", "r²SCAN in our DFT code: both charges' relaxations, the points of both curves, and the searches for lower electronic states (144 atoms): 602 s on 32 vCPUs (AMD EPYC 9755).", "r²SCAN relaxation of the perfect supercell, and band edges in the primitive cell, in our DFT code (144 atoms): 33 s on 32 vCPUs (Intel Xeon)."]}